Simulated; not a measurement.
{"step": "SiH2Cl2* → SiH2Cl* + Cl*", "covered_by": "dmap*, 3 in the cell, or 1.9 a nm²", "abbreviations": {"dmap": "1-dimethylamino-2-propoxide, C5H12NO"}, "face": "NiSi(111)", "about": "Part of a network of reactions for the thermal atomic layer deposition of NiSi on itself. The slab was cut from the crystal at rev-vdW-DF2's lattice (a = 5.156, b = 3.364, c = 5.600 Å), and is 8.2 Å thick, with its lowest 57% of atoms held and Ni and Si outermost. In rev-vdW-DF2 it had the lowest surface energy, by only 1 to 3%, of 39 endings of 9 low-index faces that aren't polar, each in its smallest cell, at chemical potentials midway between those of the film's equilibria with its two neighbouring solids. In rev-vdW-DF2's tests of this slab with Cl, CO and an adatom, a finer k-mesh than the energies' moved an energy of adsorption by up to 0.01 eV (0.8%), a wider cell (where the site was the same) by 0.009 eV (0.7%), and more held layers by 0.03 eV (2.3%), where the percentages are of those energies' mean size.", "method": "Plane-wave PAW DFT in our DFT code. rev-vdW-DF2 made the structures and vibrations, from starts that learned potentials proposed, and r²SCAN+rVV10, optB88-vdW and RPBE are single points on those structures. optB88-vdW is close kin to rev-vdW-DF2, so their agreement shows little. RPBE has no dispersion, so it binds large fragments too weakly, to the slab and to each other. A star marks what is adsorbed. Energies are electronic, with no zero-point energy unless they say so. PET-MAD ran with D3 dispersion. The slab is Ni56Si64, with its lowest 68 atoms held, in a cell of 1.54 nm² by 27.5 Å, with a dipole correction. Its k-mesh is 2×2 shifted for structures and 3×3 shifted for energies, which are extrapolated from a Gaussian smearing of 0.2 eV. Each energy had a search for lower electronic states. rev-vdW-DF2's also tested for a magnet, and the other methods have spin only where it found one. In a bond or a structure the slab's atoms are marked (s) and the layer's (l), and z is from the slab's highest atom under the layer alone. Atoms count as bonded within 1.22 times the sum of their covalent radii plus 0.1 Å, and hollows of different stacking aren't told apart. Wavenumbers are with the slab held still, so by the reduced mass the stretch of a bond to one of its atoms is too low, by up to about half where that atom is much the lighter. The layer is held still too, so the stretch of a heavy atom's bond to one of its light atoms can be several times too low. The layer's copies are spectators, and whatever the equation names is added to them. Every structure has that same count, which stay whole on the slab but are arranged anew, and its energy is taken against the layer alone, as its own search arranged it, which needn't be the lowest way. What is added can squeeze the spectators into the rest of a small cell, which can cost more than on a wide face at this coverage. Only a metal atom that is added, bare or in a complex, may bond to spectators, and not if one of its ligands is their like. Any other bond to one counts as another species, and so as another step. Whether such a layer would form, or last at a process's temperature, isn't tested here. Each reactant and product is at its lowest found, in a cell of its own with the whole layer. But SiH2Cl2* was sought by landing the free molecule, so a lower form may lie behind a barrier. A path may pass through such a form, and the values still count from the given one.", "the_layer_alone_in_rev-vdW-DF2": {"copies_by_their_bonds": {"N to 1 Si; O to 1 Si": 3}}, "search": "The learned potential PET-MAD began 18 scans and 40 guesses with the bonds half made, tried tops in 32 further arrangements of the spectators, and refined the lowest. DFT tried 1 of its lowest paths, and a lower one may exist. Moves between sites, of the spectators too, are taken to be faster than the step.", "known_errors": ["Against 15 barriers of small molecules on Ru, Rh, Ir and NiAl, derived from measurements (three are those of functionals that match molecular beams, one of them RPBE), the mean absolute error was 0.41 eV (46% of the mean size) in rev-vdW-DF2, 0.50 (55%) in r²SCAN+rVV10, 0.35 (39%) in optB88-vdW and 0.16 (18%) in RPBE. On average rev-vdW-DF2 put the 7 from the gas 0.56 eV (77%) too low, the 5 splittings on the surface 0.29 eV (31%) too low and the 3 recombinations 0.28 eV (22%) too high. In rev-vdW-DF2, 29 differences between them of over 0.2 eV (0.87 on average) were 58% off, and 86% had the right sign. So rev-vdW-DF2 missed our pass mark (0.2 eV and 25%, with differences under 50% off and 85% right in sign). RPBE met it. Trends between faces are barely tested. No measured case had a halogen, a precursor or a large ligand, or was on Mo or a silicide.", "That check is of clean faces. Among spectators only two values were checked, water's binding among O on Ru and CO's barrier to burning among O on Rh (with 0.44 of a layer, against the measured 0.5), and the mean absolute error was 0.18 eV (20% of the mean size) in rev-vdW-DF2, 0.33 (37%) in r²SCAN+rVV10, 0.18 (21%) in optB88-vdW and 0.27 (30%) in RPBE. These are too few for a pass.", "A lower arrangement may exist. A fragment that is no step's reactant has seldom had such a start.", "Of 161 random states and tops on covered faces, a search twice as long from another seed found one lower by over 0.1 eV for 29 (18%), by 1.12 eV at most, and only a higher one for 25. It found one for 1 of the 2 that had none.", "In 14 random cases with no spin in the narrower cells, VASP's r²SCAN+rVV10 gave the saddles' heights over their two ends within 0.008 eV of this program's on average (1.0% of their mean size), and 0.04 eV at worst."], "outcome": "On the lowest proposed path DFT couldn't converge this step's saddle, so the barrier is only an estimate, which may be too high or too low. The top is no stationary point: DFT relaxed it with its reacting coordinates held where PET-MAD's path was highest, and with springs on any other bond within the adsorbate that was about to part. ", "top_above_the_reactants_eV": {"clean": {"rev-vdW-DF2": 0.32, "r²SCAN+rVV10": 0.27, "optB88-vdW": 0.41, "RPBE": 0.51}}, "top_above_the_free_molecule_eV": {"clean": {"rev-vdW-DF2": -0.08, "r²SCAN+rVV10": -0.15, "optB88-vdW": -0.08, "RPBE": 0.72}}, "top_above_the_products_eV": {"clean": {"rev-vdW-DF2": 1.65, "r²SCAN+rVV10": 1.78, "optB88-vdW": 1.71, "RPBE": 1.72}}, "reaction_energy_eV": {"covered": {"rev-vdW-DF2": -1.37, "r²SCAN+rVV10": -1.54, "optB88-vdW": -1.37, "RPBE": -0.67, "range": "0.87 eV, 70% of their mean size (0.17 eV without RPBE)", "signs": "agree"}, "clean": {"rev-vdW-DF2": -1.33, "r²SCAN+rVV10": -1.51, "optB88-vdW": -1.31, "RPBE": -1.21}}, "in_rev-vdW-DF2": {"apart": {"SiH2Cl2*": "it lies clear of the slab", "Cl*": "Cl to 1 Si", "SiH2Cl*": "Si to 1 Ni"}, "at_the_top": {"bonds_to_the_slab_Å": {"Si2–Ni(s)": [2.27], "Si2–Si(s)": [2.68], "Cl5–Si(s)": [2.4]}, "own_bonds_Å": {"Cl1–Si2": 2.14, "Si2–H3": 1.57, "Si2–H4": 1.48, "Si2–Cl5": 2.45}, "bader_charge_e": -0.69, "bader_charges_e": {"Cl1": -0.77, "Si2": 2.0, "H3": -0.59, "H4": -0.64, "Cl5": -0.68}, "work_function_eV": {"the_layer_alone": 2.56, "with_it": 3.06}, "wavenumbers_cm-1": "299i 40 81 87 122 166 178 257 391 451 601 704 882 1725 2206", "to_the_nearest_spectators_Å": ["H3–H(l) 2.09", "Cl1–H(l) 2.68", "Cl5–H(l) 2.87"]}}, "notes": ["Some of the clean face's values are from a cell of another width.", "On the clean face, the saddle's mode hardly changes the reacting Si–Cl distance, so it's mainly another motion, such as a turn, a slide or an approach to the slab.", "The two faces' tops are bound in unlike ways, so their difference includes a change of path.", "In RPBE the reactant lies above the free molecule at this structure, so barriers and rates from that state mean little there."], "doubts": ["Some of these results are doubtful; see the notes after them."], "notes_on_the_results": {"doubts": ["In rev-vdW-DF2 1 of 4 starts of SiH2Cl2* didn't stay as they were. The lowest of those became SiHCl2* + H*, 0.64 eV below the given state, which may be short-lived."]}, "run_times": ["a search for a fragment's layers with the learned potential PET-MAD (272 atoms): 9,160 s on 16 vCPUs (AMD EPYC).", "anneals by molecular dynamics, and relaxations with a learned potential, and not DFT (177 atoms): 153 s on one shared H100.", "relaxations with a learned potential, and not DFT (177 atoms): 2 s on one shared H100.", "rev-vdW-DF2 relaxation of a slab in our DFT code, 4 runs (177 atoms): 172 to 348 s each on 16 vCPUs (AMD EPYC).", "rev-vdW-DF2 single point on a slab in our DFT code, with a search for lower electronic states, 4 runs (177 to 182 atoms): 72 to 1,631 s each on 16 vCPUs (AMD EPYC, Intel Xeon).", "a search for a fragment's poses with the learned potential PET-MAD (125 atoms): 690 s on 16 vCPUs (AMD EPYC).", "a search for a step's saddles with the learned potential PET-MAD, 2 runs (125 to 182 atoms): 3,762 to 4,448 s each on 16 vCPUs (Intel Xeon).", "a search for a fragment's poses among spectators with the learned potential PET-MAD (182 atoms): 858 s on 16 vCPUs (AMD EPYC).", "rev-vdW-DF2 search for a saddle and its ends in our DFT code, with the learned potential PET-MAD choosing the steps (182 atoms): 17,787 s on 16 vCPUs (Intel Xeon).", "r²SCAN+rVV10 single point on a slab in our DFT code, with a search for lower electronic states, 2 runs (177 to 182 atoms): 279 to 1,168 s each on 16 vCPUs (AMD EPYC, Intel Xeon).", "optB88-vdW single point on a slab in our DFT code, with a search for lower electronic states, 2 runs (177 to 182 atoms): 108 to 128 s each on 16 vCPUs (AMD EPYC, Intel Xeon).", "RPBE single point on a slab in our DFT code, with a search for lower electronic states, 2 runs (177 to 182 atoms): 85 to 108 s each on 16 vCPUs (AMD EPYC, Intel Xeon).", "rev-vdW-DF2 force constants of an adsorbate by finite differences in our DFT code (182 atoms): 2,511 s on 16 vCPUs (Intel Xeon)."]}